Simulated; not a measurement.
{"formula": "C7H2F4N2O", "space_group": "P2_1/c", "property": "relaxed structure and formation energy", "method": {"name": "r²SCAN+rVV10", "program": "dft", "known_error": "On molecular and organic crystals with hydrogen in our tests, none with a Hubbard U, it put 14 formation energies 0.1 eV per atom below their measured enthalpies, and made volumes 5% too small, on average. Its competing phases and elements may have used any of our builds. Put on one zero, their energies agreed within 0.13 meV per atom in nine of ten, but about one magnetic run in fifty ended in another state."}, "notes": ["The hull is built from a list of measured and predicted phases of these elements, in the same method. Most of those were relaxed by a learned potential and then loosely by DFT, which in a few left the potential's cell as it was.", "The cohesive energy is relative to free atoms, and not to free molecules.", "An organic compound can lie far above the hull and still keep, since its bonds change only over high barriers.", "The groups are judged by their atoms' distances, and leave out bonds to metals.", "A label such as C1 counts that element's sites, in the structure's order.", "The formation energy is relative to graphite, H₂ molecules, O₂ molecules, N₂ molecules and F₂ molecules.", "Our list of phases has no other structure of this formula, so none was compared.", "In a crystal of molecules, the gap in r²SCAN+rVV10 was typically 35 to 45% narrower than by G₀W₀ in our tests."], "structure": {"cell": {"a": 13.468, "b": 4.717, "c": 10.959, "beta": 100.15}, "sites": [["C", "4e", 0.0527, 0.1856, 0.4095], ["C", "4e", 0.2034, 0.5315, 0.9467], ["C", "4e", 0.2033, 0.1833, 0.5349], ["C", "4e", 0.289, 0.6917, 0.9452], ["C", "4e", 0.2882, 0.2415, 0.6217], ["C", "4e", 0.3748, 0.6302, 0.0315], ["C", "4e", 0.3747, 0.0841, 0.619], ["H", "4e", 0.0855, 0.6412, 0.7923], ["H", "4e", 0.0855, 0.0222, 0.0587], ["O", "4e", 0.0356, 0.7499, 0.6376], ["N", "4e", 0.1094, 0.5269, 0.8716], ["N", "4e", 0.1102, 0.1871, 0.0098], ["F", "4e", 0.2907, 0.6012, 0.3622], ["F", "4e", 0.2878, 0.0528, 0.2056], ["F", "4e", 0.4587, 0.721, 0.5326], ["F", "4e", 0.458, 0.1358, 0.7002]], "relaxed_in": "r²SCAN+rVV10", "before_relaxation": {"source": "a measured one from the Crystallography Open Database", "space_group": "P2_1/c", "cell": {"a": 13.723, "b": 4.884, "c": 11.259, "beta": 100.85}, "sites": [["C", "4e", 0.0522, 0.201, 0.4088], ["C", "4e", 0.1975, 0.5229, 0.9421], ["C", "4e", 0.2013, 0.1731, 0.5317], ["C", "4e", 0.2793, 0.6884, 0.9395], ["C", "4e", 0.2847, 0.2094, 0.6182], ["C", "4e", 0.3628, 0.6488, 0.0259], ["C", "4e", 0.3668, 0.0465, 0.614], ["H", "4e", 0.0754, 0.586, 0.7892], ["H", "4e", 0.0865, 0.0734, 0.0562], ["O", "4e", 0.0333, 0.7246, 0.637], ["N", "4e", 0.1055, 0.5057, 0.8684], ["N", "4e", 0.1111, 0.1911, 0.0085], ["F", "4e", 0.2757, 0.6185, 0.3537], ["F", "4e", 0.288, 0.0994, 0.204], ["F", "4e", 0.4427, 0.6945, 0.5252], ["F", "4e", 0.4488, 0.0771, 0.6968]]}}, "values": {"formation_energy_eV_per_atom": -0.648, "energy_above_hull_meV_per_atom": 234, "cohesive_energy_eV_per_atom": 5.31, "band_gap_eV": 3.76, "gap_is_direct": false, "least_direct_gap_eV": 3.85, "density_g_per_cm3": 2.0, "volume_Å3_per_atom": 10.71, "magnetic_order": "none", "covalent_groups_of_non_metals_per_formula_unit": {"C7H2F4N2O": 1}, "dimensions_of_bonding": 0, "is_polar": false, "nearest_neighbours_Å": {"H–N": 1.03, "C–O": 1.25, "C–F": 1.33, "C–C": 1.38}, "neighbours": {"C1": "1 O at 1.25 Å and 2 N at 1.37 Å", "C2 and C3": "2 C at 1.38 to 1.40 Å and 1 N at 1.38 Å", "C4, C5, C6 and C7": "1 F at 1.33 to 1.34 Å and 2 C at 1.38 to 1.39 Å", "H1": "1 N at 1.03 Å, facing 1 O at 1.78 Å (N–H···O 165°)", "H2": "1 N at 1.03 Å, facing 1 O at 1.75 Å (N–H···O 176°)", "O": "1 C at 1.25 Å", "N1 and N2": "1 H at 1.03 Å and 2 C at 1.37 to 1.38 Å (C–N–C 109°)", "F1, F2, F3 and F4": "1 C at 1.33 to 1.34 Å"}, "lowest_mixture_of_other_formulas": [{"formula": "C", "share_of_atoms": 0.362}, {"formula": "CF4", "space_group": "C2/c", "share_of_atoms": 0.223, "formation_energy_eV_per_atom": -2.036, "structure_is_from": "the Materials Project"}, {"formula": "NH4(HF)3F", "space_group": "R3c", "share_of_atoms": 0.214, "formation_energy_eV_per_atom": -1.365, "structure_is_from": "the Materials Project"}, {"formula": "N2", "space_group": "P4_2/mnm", "share_of_atoms": 0.107, "formation_energy_eV_per_atom": -0.047, "structure_is_from": "the Materials Project"}, {"formula": "CO2", "space_group": "Pa-3", "share_of_atoms": 0.094, "formation_energy_eV_per_atom": -1.384, "structure_is_from": "the Materials Project"}], "energy_above_that_mixture_meV_per_atom": 234}, "measured": ["Measured at an unlisted temperature: a = 13.723 Å, b = 4.884 Å, c = 11.259 Å and β = 100.85° (Crystal Growth & Design, 2014; COD 4511247). The relaxed volume is 7.5% smaller. In the measured cell, the relaxed fractional coordinates put the farthest atom 0.31 Å from its measured place."], "notes_on_the_results": {"notes": ["DFT reaches this structure both by itself and after a learned potential has taken the relaxation's first steps. No distortion of lower symmetry was looked for, except any that an order of spins or orbitals brings, so the crystal may be unstable against one.", "Its volume ends 8% smaller than in the measured structure from which it began. The calculation leaves out thermal and zero-point expansion.", "The strongest bonds, judged by their lengths, form separate C₇H₂ON₂F₄ groups, and the shortest contact between those is H–O at 1.75 Å. Between atoms other than H it is F–F at 2.52 Å.", "No moments survive from a start with parallel spins.", "The band gap is indirect, from the zone-boundary point k = (0.5, 0, 0) to Γ. At their nearest, the two edges' k-points lie 0.24 Å⁻¹ apart. The least direct gap lies at Γ. Here k is in the reciprocal axes of the conventional cell."]}, "run_times": {"relaxation_and_ground_state": ["The learned potential PET-MAD, first guess at the structure, which DFT may not use (64 atoms): 40 s on 4 vCPUs (AMD EPYC).", "r²SCAN+rVV10 single point, 2 runs (64 atoms, 16 k-points, spin-polarised): 29 to 32 s each on 16 vCPUs (Intel Xeon).", "r²SCAN+rVV10 relaxation, 3 runs (64 atoms): from 23 s (12 k-points, 8 steps) to 51 s (16 k-points, 12 steps) on 16 vCPUs (Intel Xeon), summing to 98 s.", "r²SCAN+rVV10 single point with band energies, 3 runs (64 atoms, 16 k-points): from 22 s (bands at 20 k-points) to 40 s (bands at 56 k-points) on 16 vCPUs (Intel Xeon), summing to 86 s.", "Together these used 68 vCPU-minutes."]}}